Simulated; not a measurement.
{"formula": "LaSi2", "space_group": "I4_1/amd", "property": "relaxed structure and ground state", "method": {"name": "r²SCAN+rVV10", "program": "dft", "in_general": "The crystal is relaxed with density functional theory in a plane-wave PAW code, using r²SCAN+rVV10, with spin. That is r²SCAN, a meta-GGA functional, with the nonlocal rVV10 term for dispersion forces. DFT starts from a learned potential's guess (PET-MAD or PET-OMat) where that lies near the starting structure, and from the starting structure too where the guess goes far. A few collinear magnetic orders are tried wherever a moment survives, and the relaxation keeps the starting symmetry unless such an order lowers it. All this is at 0 K, for perfectly ordered crystals, without zero-point energy, spin–orbit coupling or a Hubbard U."}, "structure": {"origin_choice": 2, "cell": {"a": 4.36, "c": 13.666}, "sites": [["La", "4a", 0, 0.75, 0.125], ["Si", "8e", 0, 0.25, 0.2898]], "relaxed_in": "r²SCAN+rVV10", "starting_structure": "a calculated one from the Materials Project", "before_relaxation": {"space_group": "I4_1/amd", "origin_choice": 2, "cell": {"a": 4.388, "c": 13.61}, "sites": [["La", "4a", 0, 0.75, 0.125], ["Si", "8e", 0, 0.25, 0.2892]]}}, "values": {"volume_Å3_per_atom": 21.65, "density_g_per_cm3": 4.99, "formation_energy_eV_per_atom": -0.727, "cohesive_energy_eV_per_atom": 5.35, "band_gap_eV": 0.0, "magnetic_order": "none"}, "notes_on_the_results": {"notes": ["Relaxed LaSi₂: space group I4_1/amd, 6 atoms in the primitive cell, 21.65 Å³ per atom, 4.99 g/cm³", "Neighbours: La has 12 Si (4 at 3.13 and 8 at 3.30 Å). Si has 3 Si (1 at 2.33 and 2 at 2.44 Å) and 6 La (2 at 3.13 and 4 at 3.30 Å).", "Formation energy: −0.727 eV per atom, from double hcp La (space group P6_3/mmc) and Si (space group Fd-3m).", "Magnetism: no moments. No lower state came from starting with parallel spins.", "Band gap (r²SCAN+rVV10): none, so it is a metal. The density of states at the Fermi level, averaged over about 0.1 eV, is 0.46 per eV per atom."]}, "run_times": {"this_calculation": ["r²SCAN+rVV10 single point, 5 runs (6 atoms): from 4 s (64 k-points, spin-polarised) to 15 s (243 k-points, spin-polarised, light settings) on 4 vCPUs, summing to 36 s.", "r²SCAN+rVV10 relaxation (6 atoms, 288 k-points, 7 steps): 10 s on 4 vCPUs (AMD EPYC).", "r²SCAN+rVV10 relaxation (6 atoms, 800 k-points, 4 steps): 8 s on 16 vCPUs (Intel Xeon).", "r²SCAN+rVV10 single point with band energies (6 atoms, 400 k-points, bands at 172 k-points): 10 s on 16 vCPUs (Intel Xeon).", "Together these used 7.9 vCPU-minutes."]}}